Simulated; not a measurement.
{"material": "amorphous Si₆₈Nb₂₇La₅ oxide", "nominal_atomic_percent": {"La": 1.61, "Nb": 8.68, "O": 67.85, "Si": 21.86}, "how_its_cells_were_made": "The learned potential PET-MAD-S 1.6 cooled 6 melts of about 98 atoms (starting temperature 4100 to 4500 K) at 90 to 99 K/ps, with its pressure corrected to DFT's, to 45% of their starting temperature, and then to 300 K in a few ps. VASP, in r²SCAN+rVV10 without spin, then relaxed each glass's atoms and volume at 0 K. Springs kept the hot anions from pairing. So fast a quench leaves more disorder than a real glass has, and the composition may really crystallise or unmix.", "cell": "Number 4 of 6. One cell's values scatter about the glass's.", "atoms_in_the_cell": {"La": 2, "Nb": 8, "O": 65, "Si": 21}, "structure": {"method": "A learned potential's quench, last relaxed in r²SCAN+rVV10 by our DFT code.", "cubic_cell_side_angstrom": 11.161, "positions_angstrom": {"La": [[5.57, 0.42, 9.98], [10.57, 4.26, 9.24]], "Nb": [[6.93, 3.04, 4.95], [2.41, 3.03, 0.48], [5.56, 4.08, 10.6], [7.65, 9.21, 7.82], [0.5, 7.25, 7.08], [7.07, 5.62, 7.53], [5.19, 1.89, 2.75], [9.05, 1.09, 7.26]], "O": [[6.08, 9.88, 8.28], [3.4, 9.15, 8.11], [4.77, 3.02, 1.41], [8.54, 10.95, 8.48], [9.05, 5.56, 2.26], [8.37, 10.03, 6.1], [4.3, 5.53, 2.49], [10.6, 9.68, 4.7], [9.43, 5.21, 10.84], [5.92, 8.4, 4.9], [1.9, 2.24, 2.21], [2.34, 6.8, 7.72], [10.64, 9.77, 2.12], [1.74, 2.22, 7.59], [2.3, 4.66, 4.26], [3.75, 3.78, 10.36], [1.12, 9.09, 6.89], [1.06, 2.84, 10.54], [1.27, 10.24, 0.29], [7.34, 7.45, 7.11], [8.4, 3.97, 4.24], [5.75, 0.36, 1.45], [2.02, 0.09, 9.19], [7.55, 1.84, 6.3], [11.03, 6.44, 8.54], [4.81, 7.22, 7.04], [8.68, 4.98, 7.83], [6.55, 6.98, 2.82], [6.16, 5.39, 0.72], [8.7, 7.61, 0.73], [6.98, 1.75, 3.49], [5.17, 3.17, 4.27], [2.3, 7.45, 0.25], [4.82, 7.71, 1.03], [8.49, 8.06, 4.32], [7.02, 9.64, 2.88], [9.89, 9.76, 10.81], [9.38, 2.36, 8.43], [2.7, 0.09, 6.69], [3.22, 1.07, 0.1], [10.65, 0.9, 0.84], [0.57, 6.23, 5.47], [10.15, 0.84, 3.44], [9.41, 2.95, 2.02], [10.76, 1.17, 6.36], [9.9, 8.02, 6.6], [3.46, 9.04, 5.54], [3.76, 0.92, 3.5], [1.7, 1.95, 4.86], [0.4, 3.75, 6.1], [4.23, 7.3, 9.68], [6.48, 4.61, 6.08], [1.41, 10.98, 3.42], [10.94, 4.4, 3.63], [3.69, 9.7, 10.8], [6.48, 2.55, 10.39], [4.22, 1.37, 8.49], [11.13, 6.69, 1.06], [3.9, 6.65, 4.71], [7.27, 9.78, 0.23], [8.25, 8.35, 9.41], [6.04, 5.07, 9.04], [2.01, 6.77, 2.77], [1.93, 4.87, 0.96], [8.31, 0.5, 1.62]], "Si": [[3.68, 7.55, 8.18], [2.75, 1.0, 8.04], [9.57, 6.24, 0.88], [7.0, 8.25, 3.71], [2.17, 1.26, 3.48], [2.62, 9.65, 6.78], [5.47, 6.4, 1.78], [2.51, 10.89, 10.7], [0.78, 4.75, 4.85], [0.87, 2.19, 6.21], [11.0, 10.6, 3.47], [9.35, 8.92, 5.39], [4.55, 7.84, 5.53], [8.55, 8.86, 10.89], [3.74, 8.06, 11.04], [10.9, 10.46, 0.68], [1.53, 6.42, 1.25], [3.12, 5.87, 3.56], [7.08, 10.63, 1.63], [9.6, 1.36, 2.0], [9.46, 4.23, 3.03]]}}, "density": {"method": "The volume that VASP's r²SCAN+rVV10 gave after the learned potential's quench.", "known_error": "It was 4% from the measured density (root mean square) in 45 oxide glasses and dense films.", "g_per_cm3": 3.17}, "thermal_conductivity": {"method": "Calculated by the harmonic theory of Allen and Feldman, in r²SCAN+rVV10 without spin, by our plane-wave PAW DFT code. That relaxed the cell's atoms again at its volume, to 0.003 eV/Å, and found its force constants by perturbation theory, at 500 eV and Γ. They were interpolated to 4×4×4 wavevectors, with the long-ranged forces of the Born charges. A mode's diffusivity sums its couplings to the others by the heat flux, and we gave that sum's delta function a Gaussian's standard deviation of 1.4 meV, which is four spacings of the lower half of the modes. The modes have Bose–Einstein statistics, and the structure is frozen at every temperature. Anharmonicity, the long free paths of sound waves, any electrons' heat and a film's interfaces are left out.", "known_error": "It usually reads low, and it failed its check on films. For about 55 bulk oxide glasses at room temperature, it gave a median 0.8 of the measured value, and 0.65 to 1.1 for eight in ten. About a quarter of those were measured as diffusivities, which we multiplied by our own heat capacities. For 19 oxide and nitride films the median was 0.8 too, but that range was 0.5 to 1.6, and it predicted the changes between one laboratory's films no better than assuming none. In–Zn and In–Ga–Zn oxides read 0.45 to 0.75, and no oxide of Hf or Zr could be checked. Other temperatures are nearly unchecked, and the cold values can be much lower still, as Si₃N₄'s was at 100 K.", "cautions": ["Some of these results are doubtful; see the notes after them."], "at_300_k_w_per_m_k": 0.734, "along_x_y_and_z_at_300_k_w_per_m_k": [0.735, 0.729, 0.737], "by_temperature_w_per_m_k": {"100 K": 0.379, "150 K": 0.514, "200 K": 0.609, "250 K": 0.68, "300 K": 0.734, "400 K": 0.81, "500 K": 0.859, "600 K": 0.89}, "notes_on_the_results": {"cautions": ["In this cell, some interpolated modes away from Γ are imaginary, and are left out."]}}, "dielectric_response": {"method": "Perturbation theory in r²SCAN+rVV10 by our DFT code, on a shifted 2×2×2 mesh, with the ions' part from the harmonic modes at Γ. One soft mode can dominate that part in a cell.", "known_error": "These weren't themselves checked against measurements. In 356 oxide cells both constants were a median 2% above those of a method in VASP, whose static constant erred by about 25% against measured oxides. That one was 1.6 to 1.8 times too high for five of nine films with much La or Zr, and only 0.4 to 0.6 of the four highest measured constants, those of Nb₂O₅, SrTa₂O₆, LaLuO₃ and a bismuth borate.", "electronic_dielectric_constant": 2.86, "static_dielectric_constant": 8.21, "mean_born_charges_e": {"La": 4.26, "Nb": 5.14, "O": -1.87, "Si": 3.43}}, "run_times": ["r²SCAN+rVV10 relaxation, perturbation theory with a field and Allen–Feldman sums in our DFT code (96 atoms): 534 s on 16 vCPUs (AMD EPYC)."]}